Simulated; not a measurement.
{"material": "amorphous SiO₂/largely crystalline HfO₂ with an oxide layer of 75% Pa and 25% Ga", "family": "dipole layers between amorphous silica and largely crystalline hafnia", "design": {"dopant": "Pa", "codopant": "Ga", "share": 25}, "added_cations_1e14_per_cm2": {"Ga": 1.81, "Pa": 5.44}, "method": "Learned potentials made this structure. NEP89 quenched the two films, and PET-MAD relaxed them, and then, with every mass set to 25 u, melted the middle of the stack at 5000 K, held it at 3200 K for 4.5 ps, cooled it to 1400 K in 9 ps and then to 100 K, and relaxed it. r²SCAN at 500 eV (PAW, Γ point, dipole correction) then relaxed it for up to 12 steps, towards 0.12 eV/Å. Atoms tagged 0 stayed where the potentials put them, and those tagged 2 moved as one body. The undoped stacks' and crystalline oxides' values were calculated beforehand in the DFT code, with the same PAW files. A threshold shift is the vacuum step of a blank, which is the same stack with a layer of HfO₂, less this stack's.", "check_against_measurements": "This method missed its check: for six elements, differences between mean shifts were 0.32 V off, where 0.25 was allowed and predicting no change gives 0.44. That supports a large change's direction, and not its size. The other quantities are unchecked. No measured shift was compared for Ga. No measured shift was compared for Pa.", "limits": "There is no silicon channel, gate metal or fixed charge, and the layer was put at the interface by hand. The potentials have no explicit long-range electrostatics. PET-MAD's energies favour large dipoles more than r²SCAN's do, so it probably exaggerates differences between layers. The slab's free faces can set its gap. The melt's height is fixed by an assumed volume for each oxide, which the added thickness mostly repeats.", "note": "This is one small glass. Its step scatters from glass to glass by 0.6 to 1.2 V, depending on the layer, so only the mean of many is a prediction. A state's shares are as the DFT code divides it among the atoms, and another division would give other shares.", "zero_of_the_shifts": "The blank only adds HfO₂ to HfO₂, which should shift nothing, yet its vacuum step lies 0.26 ± 0.05 V from that of the stack with no layer, for an unknown cause. So the zero of these shifts is unsure by about that much, and those from the blank were mostly more negative than the measured ones. This layer's mean shift is negative from the blank and positive from the stack with no layer, so the calculation doesn't show which way it moves a threshold.", "threshold_shift_of_all_cells_V": {"mean": -0.136, "standard_error": 0.065, "cells": 128, "mean_from_the_stack_with_no_layer": 0.129}, "r2SCAN": {"vacuum_step_hafnia_less_silica_eV": -1.508, "slab_gap_eV": 3.196, "highest_filled_state_shares": {"Si": 0.0, "O": 0.94, "Hf": 0.04, "Ga": 0.0, "Pa": 0.02}, "lowest_empty_state_shares": {"Si": 0.0, "O": 0.11, "Hf": 0.01, "Ga": 0.0, "Pa": 0.88}, "threshold_shift_V": 0.26, "largest_force_left_eV_per_angstrom": 0.094, "dopants": {"Ga": {"effective_coordination_number": 4.31, "oxygen_bond_angstrom": 1.875, "share_of_its_oxygens_on_Si": 0.43, "share_of_its_oxygens_on_Hf": 0.43}, "Pa": {"effective_coordination_number": 5.95, "oxygen_bond_angstrom": 2.204, "share_of_its_oxygens_on_Si": 0.48, "share_of_its_oxygens_on_Hf": 0.48}}, "Si_O_Si_bridges": 39, "oxygens_on_one_Si": 18, "O_O_bonds": 0}, "structure_from_the_learned_potentials": {"cell_angstrom": [10.5, 10.5, 29.0], "elements": "Si O O O O O O Si O Si O O Si O Si Si O O O O O O O Si O Si Si Si O Si O O Si O Si O O O Si Si O O O O O O Si Si O O O O O O Si Si O O O O O Si Si O O O O Si O Si O Si Hf O O Hf O O Hf Hf Hf O O Hf O O Hf O O O O O O Hf Hf O O Hf O O O O O O O O Hf O O Hf O O Hf Hf O O Hf O O O O O O Hf O Hf O O O Hf O O O Hf Hf Hf Hf O O O O O Hf Hf O O O O Ga Pa O O O O Ga O O O Pa O Pa O O Pa O Pa O Pa O O", "tags": "11101010101011101001100101010110001111101001011000011100110100110100000121111222111222112121221211121112111222122122121122212111121221212121222211111111111111111111111111", "positions_angstrom": [[8.477, 4.355, 11.693], [1.548, 9.986, 11.835], [2.361, 5.561, 13.987], [4.388, 4.452, 6.051], [3.73, 9.897, 10.258], [7.135, 4.186, 5.984], [2.791, 7.771, 11.654], [8.097, 5.47, 6.36], [8.155, 3.413, 12.958], [2.338, 1.19, 5.796], [5.933, 1.155, 9.793], [5.652, 2.505, 7.429], [6.127, 7.718, 9.532], [7.248, 6.583, 9.698], [8.906, 7.05, 13.007], [0.326, 8.301, 8.421], [6.694, 9.811, 15.306], [5.387, 7.601, 8.029], [7.51, 8.94, 6.962], [3.562, 1.482, 15.499], [4.126, 5.455, 12.058], [2.685, 3.723, 7.764], [7.8, 0.941, 7.553], [0.785, 3.248, 11.044], [9.202, 10.196, 5.407], [7.433, 0.715, 15.059], [0.176, 9.542, 5.738], [3.022, 4.591, 12.865], [9.549, 5.746, 5.659], [4.364, 0.91, 10.299], [9.03, 8.315, 11.936], [5.148, 8.707, 5.767], [6.307, 1.23, 8.2], [0.181, 9.492, 7.352], [2.398, 9.07, 10.764], [3.655, 3.308, 13.652], [9.485, 8.252, 9.314], [4.871, 7.562, 13.349], [7.351, 5.119, 9.085], [5.132, 10.328, 6.023], [8.189, 5.873, 12.18], [1.743, 5.409, 5.823], [5.978, 4.854, 8.265], [2.023, 4.027, 11.725], [0.517, 6.892, 7.63], [3.538, 1.859, 9.316], [4.219, 7.062, 11.955], [0.481, 6.482, 6.056], [0.49, 7.967, 5.271], [2.345, 2.781, 5.338], [3.814, 0.568, 5.478], [5.044, 7.458, 10.65], [1.547, 8.626, 9.452], [9.995, 4.199, 11.151], [2.765, 4.144, 6.193], [6.256, 7.944, 6.698], [7.599, 4.1, 10.316], [10.291, 6.512, 13.642], [8.501, 5.274, 7.935], [7.052, 9.006, 9.978], [6.557, 0.323, 5.36], [7.849, 10.387, 6.291], [1.089, 9.425, 15.676], [9.129, 10.486, 10.793], [1.267, 0.123, 5.166], [1.07, 2.753, 9.518], [5.297, 0.058, 7.649], [2.272, 2.344, 8.509], [1.971, 1.234, 7.379], [5.749, 4.013, 6.875], [7.004, 6.656, 6.08], [8.617, 8.99, 10.454], [9.944, 2.208, 23.399], [1.851, 9.232, 18.614], [4.584, 3.924, 19.955], [0.524, 5.774, 19.726], [9.622, 2.091, 18.081], [3.546, 3.956, 23.825], [2.104, 7.455, 22.304], [4.695, 5.704, 23.392], [3.142, 4.025, 18.443], [10.162, 9.231, 14.906], [8.674, 3.52, 16.106], [9.942, 5.707, 23.407], [5.944, 5.706, 21.807], [5.986, 0.454, 23.773], [0.46, 2.268, 19.684], [1.808, 3.954, 20.144], [8.794, 7.458, 23.834], [4.629, 10.28, 13.64], [8.798, 0.464, 23.834], [4.236, 2.274, 18.163], [8.795, 3.955, 23.829], [4.693, 9.202, 23.397], [5.934, 9.168, 19.683], [0.694, 9.2, 21.822], [7.035, 2.153, 18.215], [8.223, 3.765, 18.133], [6.887, 7.368, 20.176], [0.737, 3.958, 23.772], [9.763, 7.26, 19.705], [4.656, 0.351, 19.684], [9.875, 0.396, 19.898], [3.222, 9.204, 22.01], [1.594, 2.524, 17.929], [4.383, 8.115, 19.269], [0.063, 2.12, 16.203], [8.473, 2.208, 22.01], [0.738, 0.457, 23.772], [7.359, 7.457, 22.3], [0.558, 1.319, 14.379], [3.546, 7.455, 23.824], [9.945, 9.206, 23.409], [5.891, 5.605, 19.733], [8.472, 9.209, 22.023], [3.218, 5.705, 22.008], [2.92, 7.537, 18.076], [0.701, 2.206, 21.816], [1.397, 8.006, 16.443], [6.971, 9.494, 18.013], [0.692, 5.71, 21.82], [3.225, 2.204, 22.015], [5.987, 3.962, 23.772], [5.662, 2.149, 19.714], [3.547, 0.453, 23.828], [5.305, 5.697, 16.506], [4.309, 5.817, 18.401], [8.253, 0.669, 13.655], [1.108, 0.274, 16.638], [7.36, 0.458, 22.306], [1.965, 0.888, 20.07], [8.471, 5.708, 22.019], [5.986, 7.452, 23.768], [0.197, 8.997, 19.701], [7.357, 3.958, 22.3], [8.367, 0.424, 18.439], [4.693, 2.205, 23.404], [7.166, 0.487, 20.191], [5.947, 2.212, 21.822], [1.707, 5.702, 17.99], [0.736, 7.457, 23.782], [5.947, 9.201, 21.815], [2.108, 3.955, 22.299], [2.109, 0.454, 22.301], [6.313, 7.417, 16.237], [0.511, 1.922, 11.906], [7.148, 3.976, 20.123], [9.522, 9.24, 17.929], [7.523, 3.575, 14.646], [2.991, 0.525, 18.149], [6.811, 5.235, 17.884], [5.973, 4.496, 15.026], [8.018, 7.598, 14.232], [3.937, 9.452, 17.003], [4.63, 3.015, 15.258], [8.588, 0.752, 16.227], [9.786, 4.168, 19.38], [1.864, 7.317, 20.138], [8.351, 8.298, 16.225], [9.515, 6.509, 16.472], [2.938, 0.999, 13.529], [3.741, 6.976, 16.156], [3.86, 4.181, 16.496], [10.076, 0.201, 12.723], [0.77, 3.899, 15.666], [4.667, 8.749, 15.074], [6.438, 2.018, 15.016], [0.857, 5.957, 15.438], [2.317, 9.554, 14.596], [4.035, 1.459, 11.771]]}, "structure_after_r2SCAN": {"cell_angstrom": [10.5, 10.5, 29.0], "elements": "Si O O O O O O Si O Si O O Si O Si Si O O O O O O O Si O Si Si Si O Si O O Si O Si O O O Si Si O O O O O O Si Si O O O O O O Si Si O O O O O Si Si O O O O Si O Si O Si Hf O O Hf O O Hf Hf Hf O O Hf O O Hf O O O O O O Hf Hf O O Hf O O O O O O O O Hf O O Hf O O Hf Hf O O Hf O O O O O O Hf O Hf O O O Hf O O O Hf Hf Hf Hf O O O O O Hf Hf O O O O Ga Pa O O O O Ga O O O Pa O Pa O O Pa O Pa O Pa O O", "tags": "11101010101011101001100101010110001111101001011000011100110100110100000121111222111222112121221211121112111222122122121122212111121221212121222211111111111111111111111111", "positions_angstrom": [[8.509, 4.351, 11.623], [1.639, 10.199, 11.74], [2.205, 5.366, 13.872], [4.388, 4.452, 6.051], [3.785, 9.877, 10.196], [7.135, 4.186, 5.984], [2.7, 7.829, 11.628], [8.097, 5.47, 6.36], [8.225, 3.356, 12.848], [2.338, 1.19, 5.796], [5.967, 1.156, 9.786], [5.652, 2.505, 7.429], [6.048, 7.633, 9.546], [7.207, 6.534, 9.732], [8.868, 7.006, 12.943], [0.326, 8.301, 8.421], [6.564, 9.756, 15.186], [5.387, 7.601, 8.029], [7.51, 8.94, 6.962], [3.672, 1.264, 15.414], [3.745, 5.31, 11.807], [2.685, 3.723, 7.764], [7.8, 0.941, 7.553], [0.598, 3.146, 10.978], [9.202, 10.196, 5.407], [7.354, 0.617, 14.875], [0.176, 9.542, 5.738], [2.89, 4.372, 12.809], [9.549, 5.746, 5.659], [4.41, 0.9, 10.268], [9.037, 8.23, 11.842], [5.148, 8.707, 5.767], [6.307, 1.23, 8.2], [0.181, 9.492, 7.352], [2.415, 9.146, 10.723], [3.691, 3.191, 13.596], [9.438, 8.157, 9.233], [4.699, 7.264, 13.293], [7.357, 5.095, 9.07], [5.132, 10.328, 6.023], [8.11, 5.823, 12.166], [1.743, 5.409, 5.823], [5.978, 4.854, 8.265], [1.89, 3.445, 11.913], [0.517, 6.892, 7.63], [3.52, 1.857, 9.346], [4.024, 6.91, 11.867], [0.481, 6.482, 6.056], [0.49, 7.967, 5.271], [2.345, 2.781, 5.338], [3.814, 0.568, 5.478], [4.92, 7.288, 10.598], [1.512, 8.686, 9.458], [10.062, 4.382, 11.104], [2.765, 4.144, 6.193], [6.256, 7.944, 6.698], [7.662, 4.037, 10.252], [10.24, 6.469, 13.597], [8.501, 5.274, 7.935], [6.956, 8.921, 10.002], [6.557, 0.323, 5.36], [7.849, 10.387, 6.291], [1.007, 9.351, 15.474], [9.055, 10.362, 10.66], [1.267, 0.123, 5.166], [1.033, 2.729, 9.479], [5.297, 0.058, 7.649], [2.272, 2.344, 8.509], [1.971, 1.234, 7.379], [5.749, 4.013, 6.875], [7.004, 6.656, 6.08], [8.545, 8.867, 10.365], [9.928, 2.145, 23.142], [1.867, 9.181, 18.411], [4.557, 3.878, 19.726], [0.483, 5.711, 19.484], [9.587, 2.032, 17.862], [3.53, 3.894, 23.568], [2.088, 7.392, 22.046], [4.679, 5.642, 23.134], [3.114, 3.942, 18.226], [10.104, 9.227, 14.665], [8.644, 3.438, 15.92], [9.926, 5.644, 23.15], [5.928, 5.643, 21.55], [5.97, 0.392, 23.516], [0.455, 2.194, 19.444], [1.779, 3.891, 19.895], [8.778, 7.395, 23.577], [4.506, 10.059, 13.406], [8.782, 0.401, 23.576], [4.212, 2.211, 17.966], [8.779, 3.893, 23.572], [4.677, 9.14, 23.14], [5.907, 9.069, 19.45], [0.678, 9.138, 21.565], [7.005, 2.084, 17.985], [8.166, 3.726, 17.943], [6.943, 7.31, 19.936], [0.721, 3.896, 23.515], [9.761, 7.222, 19.485], [4.632, 0.23, 19.356], [9.845, 0.344, 19.683], [3.206, 9.141, 21.752], [1.588, 2.406, 17.692], [4.47, 7.779, 19.205], [0.005, 2.035, 15.98], [8.457, 2.145, 21.753], [0.722, 0.394, 23.515], [7.343, 7.394, 22.043], [0.615, 1.283, 14.086], [3.53, 7.392, 23.567], [9.929, 9.144, 23.152], [5.801, 5.624, 19.479], [8.456, 9.146, 21.766], [3.202, 5.643, 21.751], [2.942, 7.479, 17.912], [0.685, 2.143, 21.559], [1.271, 7.933, 16.244], [7.004, 9.358, 17.791], [0.676, 5.647, 21.563], [3.209, 2.141, 21.758], [5.971, 3.899, 23.515], [5.629, 2.088, 19.473], [3.531, 0.39, 23.571], [5.228, 5.61, 16.252], [4.224, 5.704, 18.118], [8.106, 0.553, 13.445], [1.048, 0.204, 16.427], [7.344, 0.395, 22.048], [1.955, 0.813, 19.804], [8.455, 5.646, 21.762], [5.97, 7.389, 23.511], [0.191, 8.953, 19.454], [7.341, 3.896, 22.043], [8.355, 0.374, 18.235], [4.677, 2.142, 23.147], [7.128, 0.404, 19.939], [5.931, 2.149, 21.564], [1.648, 5.636, 17.725], [0.72, 7.395, 23.524], [5.931, 9.138, 21.558], [2.092, 3.892, 22.042], [2.093, 0.391, 22.044], [6.193, 7.359, 16.015], [-0.153, 1.883, 11.61], [7.104, 3.931, 19.868], [9.525, 9.208, 17.701], [7.507, 3.518, 14.479], [2.975, 0.472, 17.849], [6.73, 5.174, 17.644], [5.964, 4.426, 14.822], [7.947, 7.614, 14.111], [3.938, 9.225, 16.965], [4.684, 2.86, 15.157], [8.539, 0.654, 16.011], [9.761, 4.112, 19.145], [1.861, 7.234, 19.874], [8.243, 8.231, 16.109], [9.39, 6.462, 16.322], [2.955, 0.936, 13.401], [3.622, 6.871, 15.925], [3.837, 4.049, 16.277], [9.949, 0.122, 12.565], [0.714, 3.816, 15.567], [4.581, 8.638, 14.912], [6.409, 1.95, 14.854], [0.805, 5.871, 15.384], [2.316, 9.482, 14.493], [4.153, 1.428, 11.755]]}, "run_times": ["melt and quench of 2 cells with the learned potential PET-MAD, 64 runs (170 atoms): 2,707 to 6,638 s each on 4 vCPUs (AMD EPYC, Intel Xeon).", "r²SCAN relaxation, 128 runs (170 atoms): 291 to 1,567 s each on 16 vCPUs (AMD EPYC, Intel Xeon).", "HSE06 single point, 4 runs (170 atoms): 476 to 1,054 s each on 16 vCPUs (AMD EPYC, Intel Xeon)."]}